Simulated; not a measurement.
{"formula": "Sc6CoRu5", "space_group": "Immm", "property": "magnetic ground state among collinear orders", "method": {"name": "r²SCAN", "program": "dft", "known_error": "On metals of V to Ni other than oxides and halides in our tests, it told rightly whether a magnet has a net moment or is an antiferromagnet in 82 of 96, made strong magnets' net moments 14% too large on average, and gave moments to 13 of 22 that have no magnetic order. Its competing phases and elements may have used any of our builds. Put on one zero, their energies agreed within 0.13 meV per atom in nine of ten, but about one magnetic run in fifty ended in another state."}, "notes": ["The moments are spins alone, and a site's is that within a sphere whose radius is about 0.4 of its atom's shortest bond.", "A label such as Sc1 counts that element's sites, in the structure's order.", "r²SCAN puts the magnetic metals Cr, Fe and Co too low in energy beside many of their compounds, so one that has been made can seem unstable, most of all where that element is among its competing phases.", "Plain r²SCAN's moments in the antiferromagnetic metals that we tested were about right where the measured ones are large, but 1 to 2 μB too high where those are about 2 μB or less. Plain r²SCAN also gives moments, small or large, to many metals that have no magnetic order."], "caution": "Some of these results are doubtful; see the notes after them.", "values": {"magnetic_order": "antiferromagnetic", "kind_of_order_is_decided_in_this_method": true, "net_moment_μB_per_formula_unit": 0.0, "site_moments_μB": {"Sc1": [0.07, -0.07], "Sc2": [0.03, -0.03], "Co": [1.31, -1.31], "Ru3": [0.06, -0.06]}, "list_of_orders": [{"order": "the ground state's order (spins opposed in none of the Co–Co pairs at 4.51 Å, all at 6.37 Å and half at 7.81 Å)", "energy_meV_per_magnetic_atom": -11.4}, {"order": "spins opposed in all of the Co–Co pairs at 4.51 Å, all at 6.37 Å and half at 7.81 Å", "energy_meV_per_magnetic_atom": -4.0}, {"order": "parallel spins", "energy_meV_per_magnetic_atom": 0}, {"order": "spins opposed in none of the Co–Co pairs at 4.51 Å, none at 6.37 Å and all at 7.81 Å", "energy_meV_per_magnetic_atom": 1.7}]}, "structure": {"cell": {"a": 4.512, "b": 6.377, "c": 13.521}, "sites": [["Sc", "4g", 0, 0.2518, 0], ["Sc", "8l", 0, 0.2489, 0.3324], ["Co", "2b", 0, 0.5, 0.5], ["Ru", "2c", 0.5, 0.5, 0], ["Ru", "4i", 0, 0, 0.1646], ["Ru", "4j", 0.5, 0, 0.3334]], "relaxed_in": "r²SCAN", "starting_structure": "a calculated one from the Alexandria database"}, "ground_state": {"method": "r²SCAN", "program": "dft", "energy_above_hull_meV_per_atom": 6}, "notes_on_the_results": {"notes": ["By their coarse meshes of k-points, the list's energies can be several meV off.", "Spins are parallel out to 4.51 Å, and opposed in all of the Co–Co pairs at 6.38 Å and in 2/3 at 7.81 Å. The spins form alternating (011) layers, 5.8 Å apart.", "This is the lowest state found from six collinear starts. The list's distances and energies, per Co, are from rougher runs with fewer k-points, on the structure relaxed from parallel spins. With the two compared states relaxed and with the full k-points, this state lies 20 meV per Co below parallel spins. The list leaves out further states, from +2.7 up."]}}